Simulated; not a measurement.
{"formula": "BaCo2Ge2", "space_group": "I4/mmm", "property": "vacancy", "of": {"defect": "Co vacancy", "charge": 0}, "method": {"name": "r²SCAN supercell, relaxed in a fixed cell", "program": "dft", "known_error": "In 25 pure metals the vacancy's energy was 0.3 eV from the measured one on average and up to 1.1 eV off; no alloy or metallic compound was checked, and of magnetic compounds only two oxides, whose O vacancies were 0.3 and 0.9 eV too high."}, "notes": ["It is in an antiferromagnetic supercell of 60 atoms that repeats every 11.7 Å.", "The remaining notes are on the crystal's structure and ground state.", "r²SCAN puts the magnetic metals Cr, Fe and Co too low in energy beside many of their compounds, so one that has been made can seem unstable, most of all where that element is among its competing phases.", "r²SCAN can give a metal moments that are too large, or that the real one lacks, and can choose the wrong order."], "caution": "Some of these results are doubtful; see the notes after them.", "structure": {"cell": {"a": 4.107, "c": 11.963}, "sites": [["Ba", "2a", 0, 0, 0], ["Co", "4d", 0, 0.5, 0.25], ["Ge", "4e", 0, 0, 0.3439]], "relaxed_in": "r²SCAN", "starting_structure": "a calculated one from the Materials Project"}, "values": {"formation_energy_with_its_atom_put_in_its_element_eV": 0.49, "the_same_with_no_atom_moved_eV": 1.01, "element_as": "ferromagnetic fcc Co (space group Fm-3m, lower in r²SCAN than its usual form)", "change_of_net_moment_muB": 0.8}, "ground_state": {"method": "r²SCAN", "program": "dft", "energy_above_hull_meV_per_atom": 53, "magnetic_order": "antiferromagnetic"}, "notes_on_the_results": {"notes": ["Relaxing moves the nearest atoms: 4 Ge by 0.24 Å inwards. The distances that shorten by 0.4 Å or more, to under 3.6 Å, are 4 Ge–Ge from 3.67 to 3.22 Å.", "A learned potential (PET-OMat) gave DFT its first guess, and found no other low minimum by pushing the atoms around this vacancy.", "The crystal lies above a mixture that has elemental Co, so Co's chemical potential in it may be above the element's, which would raise the energy by as much.", "The remaining notes are on the crystal's structure and ground state.", "In its magnetic order, a distortion strains the crystal by up to 0.6%, which is averaged out in the structure that is given."]}, "run_times": {"this_property": ["The learned potential PET-OMat, relaxations of a supercell with a vacancy (59 atoms, 1 defect position): 38 s on 16 vCPUs (AMD EPYC).", "r²SCAN relaxation in a fixed cell, 2 runs (16 k-points, spin-polarised, 4 steps): 95 s (60 atoms) and 2.0 min (59 atoms) on 16 vCPUs (AMD EPYC).", "r²SCAN single point, 3 runs (spin-polarised): from 27 s (10 atoms, 750 k-points) to 8.4 min (59 atoms, 5×5×5 k-mesh) on 16 vCPUs (AMD EPYC), summing to 9.7 min.", "r²SCAN single point (10 atoms, 96 k-points, spin-polarised): 22 s on 4 vCPUs (AMD EPYC).", "Together these used 3.7 vCPU-hours.", "Its runs, timed or not, include those on the perfect crystal, but not any shared ones behind its element's energy."]}}